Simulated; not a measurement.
{"formula": "BaNb2N4", "space_group": "Cc", "property": "dielectric response", "method": {"name": "r²SCAN perturbation theory, at 0 K", "program": "dft", "known_error": "In our tests against measurements, in r²SCAN, electronic permittivities over 5, in transition metals' compounds, were typically 16% too high (12 crystals), and static ones under 20 in those compounds were 13% off (10, mostly measured at room temperature)."}, "notes": ["The indices and the reflectance, at normal incidence, hold well below the gap and above the vibrations, and the polarisability is by Clausius and Mossotti's relation. A single permittivity is a mean over directions, and the single index and the reflectance follow from the mean electronic permittivity. The principal indices are listed lowest first, and the birefringence is their spread.", "Tensors have x along a and y in the plane of a and b, and a Born tensor is that of the atom at its site's listed position, with a row for each direction of the field. An element's sites are numbered in the structure's order.", "The listed frequencies are harmonic, at Γ and transverse, with each degenerate set given once. Stability away from Γ wasn't calculated.", "The static permittivity is for a cell that keeps its shape, so it leaves out any part from a piezoelectric strain.", "The remaining notes are on the crystal's structure and ground state.", "The gap in r²SCAN is typically 20 to 30% too narrow, by our tests."], "caution": "Some of these results are doubtful; see the notes after them.", "values": {"static_permittivity": 14.5, "electronic_permittivity": 5.87, "ionic_permittivity": 8.67, "refractive_index": 2.42, "principal_refractive_indices": [2.294, 2.476, 2.493], "birefringence": 0.199, "reflectance_below_the_gap": 0.173, "electronic_polarisability_Å3_per_formula_unit": 20.0, "static_permittivity_tensor": [[13.3, 0, 1.4], [0, 17.1, 0], [1.4, 0, 13.2]], "electronic_permittivity_tensor": [[5.5, 0, 0.41], [0, 6.13, 0], [0.41, 0, 5.98]], "born_charges_e": [{"site": "Ba", "mean": 2.77, "tensor": [[2.94, -0.04, -0.32], [0.15, 2.39, 0.12], [-0.23, 0.31, 2.99]]}, {"site": "Nb1", "mean": 5.12, "tensor": [[4.14, -0.48, -0.68], [1.92, 5.67, 1.02], [-0.69, 0.39, 5.56]]}, {"site": "Nb2", "mean": 4.64, "tensor": [[4.45, -0.92, 2.2], [-0.69, 5.13, -0.3], [2.3, -1.31, 4.36]]}, {"site": "N1", "mean": -3.17, "tensor": [[-3.86, 1.16, -2.05], [0.45, -1.42, -0.19], [-1.76, 0.17, -4.24]]}, {"site": "N2", "mean": -3.49, "tensor": [[-3.41, -1.75, 2.13], [-2.26, -3.25, 2.29], [1.97, 2.05, -3.79]]}, {"site": "N3", "mean": -2.89, "tensor": [[-1.81, 1.71, 0.11], [1.64, -4.65, 0.05], [-0.47, 0.91, -2.2]]}, {"site": "N4", "mean": -2.99, "tensor": [[-2.43, 0.62, -1.4], [0.4, -3.86, 2.08], [-1.11, 1.38, -2.67]]}], "infrared_active_frequencies_cm-1": [48, 73, 87, 88, 104, 117, 126, 146, 150, 168, 175, 175, 206, 212, 220, 238, 261, 298, 302, 337, 345, 356, 394, 482, 486, 524, 564, 567, 584, 587, 601, 610, 622, 636, 653, 660, 849, 867, 927], "permittivity_that_each_adds": [1.3, 0.17, 0.17, 1.01, 0.12, 0.05, 0.06, 0.1, 0.0, 0.04, 0.45, 0.04, 0.01, 0.04, 0.02, 0.03, 0.07, 0.09, 0.01, 0.01, 0.08, 0.0, 0.0, 0.0, 0.06, 0.61, 0.75, 0.27, 0.33, 0.36, 0.71, 0.07, 0.02, 0.53, 0.89, 0.15, 0.01, 0.04, 0.0], "other_optical_frequencies_cm-1": [], "highest_polar_longitudinal_frequency_cm-1": 927}, "structure": {"cell": {"a": 8.488, "b": 13.974, "c": 6.138, "beta": 131.95}, "sites": [["Ba", "4a", 0, 0.1119, 0], ["Nb", "4a", 0.0862, 0.434, 0.7218], ["Nb", "4a", 0.2708, 0.2239, 0.7625], ["N", "4a", 0.0292, 0.2394, 0.3504], ["N", "4a", 0.197, 0.4816, 0.5495], ["N", "4a", 0.2236, 0.3169, 0.9425], ["N", "4a", 0.2859, 0.0954, 0.912]], "relaxed_in": "r²SCAN", "starting_structure": "a calculated one from the Alexandria database"}, "ground_state": {"method": "r²SCAN", "program": "dft", "energy_above_hull_meV_per_atom": 39, "magnetic_order": "none"}, "notes_on_the_results": {"notes": ["The k-mesh may be coarse for the vibrations. It wasn't refined further, since a small error in their forces would change the static permittivity by under 4%.", "Of the 8.67 that the ions add to the mean permittivity, 1.30 comes from the vibration at 48 cm⁻¹ (kinetic energy 70% Ba and 23% Nb), 1.01 from that at 88 cm⁻¹ (47% Ba, 38% Nb and 15% N) and 0.89 from that at 653 cm⁻¹ (88% N and 12% Nb). The polar vibrations' mean frequency, weighted by what each adds and taken over inverse squares, is 104 cm⁻¹.", "The lowest optical vibration's kinetic energy is 70% Ba and 23% Nb, and the highest one's 98% N.", "The remaining notes are on the crystal's structure and ground state.", "The crystal lies 39 meV per atom above another structure of this formula, one from the Materials Project in space group Pa-3."]}, "run_times": {"this_property": ["r²SCAN DFPT Γ-point phonons, permittivity and Born charges with their ground state (14 atoms, 60 k-points, further k-points of its own for the field's response): 71 s on 16 vCPUs (Intel Xeon)."]}}